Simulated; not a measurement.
{"material": "amorphous Zr₀.₉Y₀.₁O₁.₉₅ on AlGaAs₂", "family": "amorphous insulators on silicon, germanium and other cubic channels", "design": {"channel": "AlGaAs2", "host": "Zr", "guest": "Y", "share": 0.1, "nitrogen": 0}, "what": "one cell of amorphous Zr₀.₉Y₀.₁O₁.₉₅", "formula": "Y4Zr31O68", "method": "Quenched from the melt with the learned potential PET-MAD, which also gave the vibrations, and relaxed with its cell in r²SCAN (our DFT code). The gap with vibrations is from one snapshot, so its difference from the gap at rest is noisy. A gap is at Γ. It passes over one filled level for every 20 anions, and up to as many empty ones that are spread over fewer than ten atoms. The optical permittivity is from r²SCAN in VASP.", "check_against_measurements": {"summary": "This method failed its check, against internal photoemission from one group on 12 channels and photoemission from seven groups on silicon. Between channels, a change in the insulator's conduction edge over the channel's valence edge was 0.68 eV off (root mean square), where 0.5 was allowed and predicting no change gives 0.70. A change of insulator was 0.69 eV off for electrons, against 0.64, and 0.87 for holes, against 0.92. Without silica, both were about twice as far off as predicting no change. Against internal photoemission, the conduction edges of insulators other than silica lay 0.5 eV too low on silicon, on average, and 0.5 eV too high on germanium. Barriers for holes were 0.7 eV too high on average, and Al₂O₃'s and HfO₂'s on silicon 0.9 to 2.3 eV too high. Nine of the alloy channels weren't compared, SiGe among them. The channel's gap, which the barrier for electrons subtracts, is unchecked, as are the density, the permittivity and the bonds.", "properties": {}}, "caveats": ["By our own rule, a cell is partly crystallised if its cations' strongest Bragg peak is over half a perfect crystal's. Glassy ones have 0.15 to 0.4 of it, and some lie between.", "The hybrid's gaps of these glasses can miss those of real films by about 2 eV either way. Silica's is 9.9 eV against a measured 8.9 (Afanas'ev and Stesmans, 2000)."], "quench_ps": 13.8, "partly_crystallised": false, "density_g_cm3": 5.055, "optical_permittivity_zz": 4.214, "gap_ev": {"r2scan": 4.311, "hse06": 5.384, "dielectric_dependent_pbe0": 6.031, "dielectric_dependent_pbe0_with_vibrations": 5.844}, "cations": {"Y": {"anions_around": 7.75, "median_bond_angstrom": 2.336}, "Zr": {"anions_around": 6.323, "median_bond_angstrom": 2.128}}, "largest_force_left_ev_angstrom": 0.034, "structure_from_learned_potential": {"lattice_angstrom": [[11.207, 0.0, 0.0], [0.0, 11.207, 0.0], [0.0, 0.0, 11.207]], "sites_fractional": [["O", 0.5027, 0.2003, 0.6281], ["O", 0.1635, 0.1987, 0.7698], ["O", 0.025, 0.3957, 0.6432], ["O", 0.8943, 0.7655, 0.9608], ["Zr", 0.455, 0.9729, 0.2472], ["Zr", 0.2608, 0.0542, 0.8423], ["O", 0.443, 0.3786, 0.7558], ["Zr", 0.4093, 0.3587, 0.5702], ["O", 0.4741, 0.1325, 0.1464], ["O", 0.0238, 0.5, 0.9302], ["Zr", 0.8749, 0.586, 0.9435], ["O", 0.9107, 0.0819, 0.9014], ["Zr", 0.5197, 0.2131, 0.8122], ["O", 0.7648, 0.8679, 0.784], ["O", 0.7014, 0.4967, 0.5804], ["Zr", 0.5889, 0.5184, 0.738], ["Zr", 0.7752, 0.2079, 0.9023], ["Zr", 0.9389, 0.7888, 0.1515], ["O", 0.1712, 0.1194, 0.0084], ["Zr", 0.9233, 0.094, 0.1252], ["O", 0.6264, 0.044, 0.2965], ["Zr", 0.6728, 0.4266, 0.4181], ["O", 0.2633, 0.9956, 0.6581], ["Y", 0.0597, 0.2921, 0.9095], ["O", 0.2663, 0.2805, 0.2689], ["O", 0.8488, 0.9434, 0.2185], ["O", 0.0665, 0.2902, 0.4219], ["O", 0.7975, 0.7678, 0.4885], ["O", 0.2193, 0.4786, 0.7627], ["O", 0.6541, 0.3706, 0.2201], ["Zr", 0.5062, 0.7115, 0.5185], ["O", 0.4663, 0.5425, 0.6026], ["O", 0.9528, 0.8445, 0.6801], ["Zr", 0.7475, 0.9172, 0.3633], ["O", 0.931, 0.5988, 0.5984], ["O", 0.1239, 0.7533, 0.1198], ["O", 0.2335, 0.5711, 0.2442], ["O", 0.6214, 0.2724, 0.9897], ["O", 0.1653, 0.8961, 0.4369], ["O", 0.2401, 0.4238, 0.5263], ["Zr", 0.5759, 0.4467, 0.0604], ["Zr", 0.805, 0.7291, 0.665], ["Zr", 0.6097, 0.705, 0.2477], ["Y", 0.2002, 0.1004, 0.3741], ["O", 0.0118, 0.7603, 0.3196], ["O", 0.3458, 0.7107, 0.4488], ["O", 0.3146, 0.8323, 0.2158], ["Zr", 0.6458, 0.184, 0.1773], ["O", 0.7482, 0.0973, 0.0652], ["Zr", 0.5885, 0.9096, 0.7734], ["Zr", 0.1741, 0.419, 0.3391], ["O", 0.5204, 0.8054, 0.8832], ["O", 0.4179, 0.3736, 0.0682], ["O", 0.0093, 0.9408, 0.0578], ["O", 0.5902, 0.5946, 0.3929], ["O", 0.2786, 0.0517, 0.199], ["O", 0.0283, 0.0993, 0.2741], ["O", 0.8237, 0.2127, 0.2625], ["Zr", 0.9162, 0.1727, 0.4175], ["Zr", 0.1322, 0.5562, 0.0897], ["O", 0.8924, 0.3043, 0.8035], ["O", 0.6194, 0.7057, 0.6751], ["O", 0.2036, 0.3745, 0.0148], ["Y", 0.4173, 0.7398, 0.0231], ["O", 0.5719, 0.8284, 0.3787], ["O", 0.0946, 0.5786, 0.4334], ["O", 0.2938, 0.2035, 0.5338], ["O", 0.1102, 0.9433, 0.8126], ["Zr", 0.1922, 0.9318, 0.0945], ["Zr", 0.916, 0.6419, 0.4139], ["O", 0.7836, 0.7319, 0.2546], ["O", 0.39, 0.0203, 0.4075], ["O", 0.7876, 0.5733, 0.7822], ["O", 0.9157, 0.2639, 0.0447], ["O", 0.054, 0.1003, 0.5436], ["O", 0.5413, 0.843, 0.1479], ["Zr", 0.8412, 0.4058, 0.6617], ["O", 0.443, 0.0402, 0.783], ["O", 0.8334, 0.4992, 0.3492], ["Zr", 0.3103, 0.2234, 0.0995], ["O", 0.7571, 0.4869, 0.0294], ["Zr", 0.2089, 0.7402, 0.3379], ["O", 0.3052, 0.9125, 0.9666], ["O", 0.3649, 0.2087, 0.9111], ["O", 0.2782, 0.6016, 0.982], ["O", 0.5171, 0.3475, 0.4349], ["O", 0.5108, 0.5357, 0.9049], ["Zr", 0.4156, 0.0487, 0.5818], ["Zr", 0.3295, 0.4489, 0.899], ["Zr", 0.1302, 0.553, 0.6208], ["Zr", 0.1177, 0.8941, 0.6147], ["O", 0.9448, 0.6029, 0.1232], ["Y", 0.8674, 0.4072, 0.178], ["O", 0.6629, 0.0943, 0.8169], ["O", 0.5225, 0.6028, 0.1343], ["O", 0.0598, 0.4215, 0.2031], ["O", 0.6739, 0.3502, 0.7662], ["O", 0.8243, 0.0292, 0.4677], ["Zr", 0.9391, 0.9151, 0.8568], ["O", 0.5148, 0.8956, 0.6028], ["Zr", 0.1315, 0.2536, 0.602], ["O", 0.8126, 0.3047, 0.5094], ["O", 0.1653, 0.7256, 0.6377]]}, "structure_after_r2scan": {"lattice_angstrom": [[11.467, -0.042, -0.043], [-0.042, 10.812, 0.089], [-0.043, 0.089, 11.32]], "sites_fractional": [["O", 0.4993, 0.2003, 0.6303], ["O", 0.1672, 0.1937, 0.771], ["O", 0.0212, 0.3753, 0.6642], ["O", 0.8855, 0.7644, 0.9535], ["Zr", 0.4456, 0.9727, 0.2497], ["Zr", 0.266, 0.0514, 0.8451], ["O", 0.4462, 0.3819, 0.7565], ["Zr", 0.4088, 0.3614, 0.5724], ["O", 0.4723, 0.1315, 0.1463], ["O", 0.0391, 0.5208, 0.9236], ["Zr", 0.8763, 0.5734, 0.9349], ["O", 0.9083, 0.1048, 0.8554], ["Zr", 0.5208, 0.2106, 0.8151], ["O", 0.7709, 0.8788, 0.7684], ["O", 0.7024, 0.5003, 0.5794], ["Zr", 0.5908, 0.5223, 0.7391], ["Zr", 0.7774, 0.2188, 0.9036], ["Zr", 0.9314, 0.7867, 0.139], ["O", 0.1808, 0.1099, 0.0055], ["Zr", 0.9287, 0.1025, 0.1399], ["O", 0.6251, 0.0433, 0.2924], ["Zr", 0.6733, 0.4219, 0.4216], ["O", 0.2658, 0.9882, 0.664], ["Y", 0.0599, 0.3083, 0.8899], ["O", 0.2613, 0.2815, 0.2697], ["O", 0.8501, 0.945, 0.2188], ["O", 0.0653, 0.2928, 0.4307], ["O", 0.807, 0.7657, 0.4813], ["O", 0.2149, 0.4594, 0.7692], ["O", 0.652, 0.3647, 0.2186], ["Zr", 0.5104, 0.716, 0.5174], ["O", 0.4716, 0.546, 0.6037], ["O", 0.9589, 0.834, 0.6853], ["Zr", 0.7485, 0.9175, 0.3592], ["O", 0.9314, 0.5875, 0.5994], ["O", 0.1101, 0.7514, 0.0913], ["O", 0.2285, 0.5753, 0.2459], ["O", 0.6131, 0.268, 0.985], ["O", 0.1597, 0.8903, 0.4469], ["O", 0.2383, 0.4256, 0.5333], ["Zr", 0.5763, 0.4454, 0.0572], ["Zr", 0.8072, 0.732, 0.6596], ["Zr", 0.6079, 0.7018, 0.2476], ["Y", 0.2002, 0.0959, 0.3748], ["O", 0.0133, 0.7528, 0.3022], ["O", 0.3518, 0.7138, 0.4511], ["O", 0.2961, 0.8303, 0.2191], ["Zr", 0.6444, 0.1787, 0.1705], ["O", 0.7597, 0.1061, 0.0607], ["Zr", 0.5965, 0.9116, 0.7705], ["Zr", 0.1713, 0.4208, 0.3401], ["O", 0.5435, 0.8073, 0.8913], ["O", 0.4166, 0.3745, 0.0676], ["O", 0.0005, 0.9534, 0.0506], ["O", 0.5908, 0.5906, 0.3922], ["O", 0.2749, 0.0515, 0.2], ["O", 0.0295, 0.1002, 0.2851], ["O", 0.8277, 0.2132, 0.2671], ["Zr", 0.9172, 0.1747, 0.4249], ["Zr", 0.1307, 0.5583, 0.0842], ["O", 0.8788, 0.3658, 0.8393], ["O", 0.6233, 0.7124, 0.6724], ["O", 0.2, 0.3686, 0.0154], ["Y", 0.4244, 0.7358, 0.0144], ["O", 0.5784, 0.8288, 0.3791], ["O", 0.0971, 0.5836, 0.4419], ["O", 0.2937, 0.2005, 0.5325], ["O", 0.1088, 0.9422, 0.8158], ["Zr", 0.1888, 0.927, 0.0875], ["Zr", 0.9224, 0.6401, 0.4107], ["O", 0.7774, 0.7307, 0.2434], ["O", 0.3867, 0.0159, 0.4099], ["O", 0.782, 0.5813, 0.7779], ["O", 0.9305, 0.2665, 0.044], ["O", 0.0545, 0.091, 0.5485], ["O", 0.5249, 0.8414, 0.1532], ["Zr", 0.8394, 0.4127, 0.6652], ["O", 0.4447, 0.0353, 0.7851], ["O", 0.8325, 0.4975, 0.3504], ["Zr", 0.3065, 0.2234, 0.1009], ["O", 0.7541, 0.4798, 0.0266], ["Zr", 0.2107, 0.737, 0.351], ["O", 0.3066, 0.9036, 0.9673], ["O", 0.3651, 0.2126, 0.9098], ["O", 0.2821, 0.5978, 0.9833], ["O", 0.5167, 0.3489, 0.4412], ["O", 0.5113, 0.5401, 0.9039], ["Zr", 0.4116, 0.0468, 0.5836], ["Zr", 0.3321, 0.442, 0.9013], ["Zr", 0.1264, 0.5446, 0.6301], ["Zr", 0.1185, 0.8911, 0.624], ["O", 0.9376, 0.5952, 0.1125], ["Y", 0.8664, 0.4086, 0.1791], ["O", 0.6631, 0.0953, 0.8205], ["O", 0.5225, 0.5996, 0.134], ["O", 0.0565, 0.425, 0.2087], ["O", 0.6745, 0.3471, 0.763], ["O", 0.8221, 0.0277, 0.4689], ["Zr", 0.9378, 0.9241, 0.852], ["O", 0.5152, 0.8972, 0.6015], ["Zr", 0.1354, 0.2454, 0.6046], ["O", 0.8138, 0.3029, 0.516], ["O", 0.1703, 0.7171, 0.6496]]}, "run_times": ["r²SCAN and HSE06 on the channel's crystal in our DFT code (8 atoms): 41 s on 16 vCPUs (AMD EPYC).", "melt, quench and vibrations of the glass with PET-MAD, 6 runs (103 atoms): 875 to 2,463 s each on 4 vCPUs (AMD EPYC, Intel Xeon).", "r²SCAN relaxation of the glass in our DFT code, 6 runs (103 atoms): 186 to 377 s each on 16 vCPUs (AMD EPYC).", "levels of the glass in our DFT code, once with HSE06 and twice with dielectric-dependent PBE0, 6 runs (103 atoms): 260 to 349 s each on 16 vCPUs (AMD EPYC, Intel Xeon).", "melt and quench of the insulator on the channel with PET-MAD, 10 runs (224 atoms): 934 to 1,354 s each on 16 vCPUs (AMD EPYC, Intel Xeon).", "r²SCAN relaxation of the stack in our DFT code, 10 runs (224 atoms): 198 to 638 s each on 16 vCPUs (AMD EPYC, Intel Xeon)."]}